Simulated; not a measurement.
{"formula": "NiPdI4", "space_group": "C2/m", "property": "magnetic ground state among collinear orders", "method": {"name": "r²SCAN+U+rVV10 (U = 2.4 eV on Ni)", "program": "dft", "known_error": "On oxides and halides with a U in our tests, it told rightly whether a magnet has a net moment or is an antiferromagnet in 158 of 184, missed measured ordered moments by 0.3 μB on average, and gave an order to 10 of 11 that really have none. Its competing phases and elements may have used any of our builds. Put on one zero, their energies agreed within 0.13 meV per atom in nine of ten, but about one magnetic run in fifty ended in another state."}, "notes": ["The moments are spins alone, and a site's is that within a sphere whose radius is about 0.4 of its atom's shortest bond.", "A label such as I1 counts that element's sites, in the structure's order.", "The values with spin–orbit coupling rest on a further run, with no atom moved and the spins started along c. All the others leave it out.", "The ground state's two gaps alone don't show whether spin–orbit coupling has inverted the bands.", "In our tests on five chlorides and bromides, the gap in r²SCAN with a U was up to 1.5 eV too narrow."], "caution": "Some of these results are doubtful; see the notes after them.", "values": {"magnetic_order": "antiferromagnetic", "kind_of_order_is_decided_in_this_method": true, "net_moment_μB_per_formula_unit": 0.0, "site_moments_μB": {"Ni": [1.52, -1.52], "I1": [0.04, -0.04], "I2": [0.1, -0.1]}, "with_spin_orbit": {"sizes_of_spin_moments_μB": {"Ni": 1.51}}, "without_it_on_the_same_k_points": {"sizes_of_spin_moments_μB": {"Ni": 1.52}}, "list_of_orders": [{"order": "the ground state's order (spins opposed in none of the Ni–Ni pairs at 3.88 Å, all at 7.44 Å and all at 7.57 Å)", "energy_meV_per_magnetic_atom": -11.8}, {"order": "spins opposed in none of the Ni–Ni pairs at 3.88 Å, none at 7.44 Å and all at 7.57 Å", "energy_meV_per_magnetic_atom": -10.7}, {"order": "spins opposed in none of the Ni–Ni pairs at 3.88 Å, all at 7.44 Å and none at 7.57 Å", "energy_meV_per_magnetic_atom": -1.7}, {"order": "parallel spins", "energy_meV_per_magnetic_atom": 0}, {"order": "spins opposed in all of the Ni–Ni pairs at 3.88 Å, none at 7.44 Å and half at 7.57 Å", "energy_meV_per_magnetic_atom": 2.0}]}, "structure": {"cell": {"a": 14.627, "b": 3.876, "c": 7.442, "beta": 115.93}, "sites": [["Ni", "2a", 0, 0, 0], ["Pd", "2d", 0, 0.5, 0.5], ["I", "4i", 0.1021, 0, 0.4284], ["I", "4i", 0.3681, 0, 0.9882]], "relaxed_in": "r²SCAN+U+rVV10 (U = 2.4 eV on Ni)", "starting_structure": "a calculated one from the Alexandria database"}, "ground_state": {"method": "r²SCAN+U+rVV10", "program": "dft", "energy_above_hull_meV_per_atom": 67}, "notes_on_the_results": {"notes": ["By their coarse meshes of k-points, the list's energies can be several meV off.", "The crystal's relaxation moved far from the starting structure.", "Spins are parallel out to 3.88 Å, and opposed in all of the Ni–Ni pairs at 7.44 Å and in all at 7.57 Å.", "This is the lowest state found from 16 collinear starts. The list's distances and energies, per Ni, are from rougher runs with fewer k-points, on one structure close to the final one. With the two compared states relaxed and with the full k-points, this state lies 11.2 meV per Ni below parallel spins. The list leaves out further states.", "The electrons with a U may settle in several states, and this is the lowest that a search found in this cell."]}}